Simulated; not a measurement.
{"formula": "Pt3RhTe8", "space_group": "C2/m", "property": "relaxed structure and formation energy", "method": {"name": "r²SCAN+rVV10", "program": "our DFT code", "known_error": "On layered crystals in our tests, it missed measured formation enthalpies by 0.08 eV per atom and volumes by 1.9% on average. Its competing phases and elements may have used any of our builds. Put on one zero, their energies agreed within 0.13 meV per atom in nine of ten, but about one magnetic run in fifty ended in another state."}, "notes": ["A learned potential took the relaxation's first steps, and DFT finished it. No distortion of lower symmetry was looked for, except any that an order of spins or orbitals brings, so the crystal may be unstable against one.", "The values with spin–orbit coupling rest on a further run, with no atom moved. All the others leave it out. In our tests on six compounds, our DFT code and VASP differed by 0.01 eV per atom on average in the coupling's effect on the formation energy.", "The hull is built from a list of measured and predicted phases of these elements, in the same method. Most of those were relaxed by a learned potential and then loosely by DFT, which in a few left the potential's cell as it was.", "In our tests the cohesive energies of 22 transition metals missed by 0.4 eV per atom on average, and a compound carries its elements' errors in proportion.", "The states at the Fermi level are averaged over about 0.1 eV.", "A label such as Pt1 counts that element's sites, in the structure's order.", "The formation energy is relative to fcc Pt, fcc Rh and trigonal Te.", "Our list of phases has no other structure of this formula, so none was compared."], "values": {"formation_energy_eV_per_atom": -0.454, "energy_above_hull_meV_per_atom": 0, "cohesive_energy_eV_per_atom": 4.14, "band_gap_eV": 0.0, "states_at_fermi_level_per_eV_per_atom": 0.18, "unenhanced_sommerfeld_coefficient_mJ_per_K2_per_mol_of_atoms": 0.44, "density_g_per_cm3": 9.54, "volume_Å3_per_atom": 24.79, "magnetic_order": "none", "formation_energy_with_spin_orbit_eV_per_atom": -0.434, "band_gap_with_spin_orbit_eV": 0.0, "states_at_fermi_level_with_spin_orbit_per_eV_per_atom": 0.19, "dimensions_of_bonding": 2, "is_polar": false, "nearest_neighbours_Å": {"Rh–Te": 2.65, "Pt–Te": 2.68}, "neighbours": {"Pt1": "6 Te (2 at 2.68 and 4 at 2.70 Å) [PtTe₆ octahedron, angles 82 to 98°]", "Pt2": "6 Te (2 at 2.68 and 4 at 2.70 Å) [PtTe₆ octahedron, angles 82 to 98°]", "Rh": "6 Te (4 at 2.65 and 2 at 2.66 Å) [RhTe₆ octahedron, angles 83 to 97°]", "Te1": "1 Rh at 2.66 Å and 2 Pt at 2.70 Å", "Te2": "3 Pt at 2.68 Å", "Te3": "1 Rh at 2.65 Å and 2 Pt at 2.70 Å"}, "lowest_mixture_of_other_formulas": [{"formula": "Pt2RhTe6", "space_group": "P-31m", "share_of_atoms": 0.75, "formation_energy_eV_per_atom": -0.46, "structure_is_by_analogy": true}, {"formula": "PtTe2", "space_group": "P-3m1", "share_of_atoms": 0.25, "formation_energy_eV_per_atom": -0.427, "structure_is_from": "the Materials Project"}], "energy_above_that_mixture_meV_per_atom": -3}, "structure": {"cell": {"a": 10.612, "b": 8.046, "c": 8.759, "beta": 127.3}, "sites": [["Pt", "2a", 0, 0, 0], ["Pt", "4f", 0.25, 0.25, 0.5], ["Rh", "2b", 0, 0.5, 0], ["Te", "4i", 0.2086, 0, 0.6715], ["Te", "4i", 0.2932, 0, 0.3334], ["Te", "8j", 0.0451, 0.2538, 0.836]], "relaxed_in": "r²SCAN+rVV10", "before_relaxation": {"source": "a guess, made by putting other elements into another crystal's structure, and relaxing or resizing it with learned potentials", "space_group": "C2/m", "cell": {"a": 10.929, "b": 8.083, "c": 8.884, "beta": 127.91}, "sites": [["Pt", "2a", 0, 0, 0], ["Pt", "4f", 0.25, 0.25, 0.5], ["Rh", "2b", 0, 0.5, 0], ["Te", "4i", 0.2127, 0, 0.6721], ["Te", "4i", 0.2894, 0, 0.3332], ["Te", "8j", 0.041, 0.2537, 0.8355]]}}, "notes_on_the_results": {"notes": ["Through its 6 Te, each Pt shares edges with 4 Pt and 2 Rh. Through its 6 Te, Rh shares edges with 6 Pt.", "The strongest bonds, judged by their lengths, form layers, and the shortest contact between those is Te–Te at 3.47 Å.", "The relaxed crystal is itself among the listed phases, one built by analogy with a form of Pd₃RhTe₈.", "No lower state came from starting with parallel spins."]}, "run_times": {"relaxation_and_ground_state": ["The learned potential PET-MAD, first guess at the structure, which DFT may not use (12 atoms): 14 s on 4 vCPUs (AMD EPYC).", "Our DFT code, r²SCAN+rVV10 single point (12 atoms, 32 k-points, spin-polarised): 24 s on 4 vCPUs (AMD EPYC).", "Our DFT code, r²SCAN+rVV10 single point, 3 runs (12 atoms, 128 k-points, light settings): from 6 s to 15 s (spin-polarised) on 16 vCPUs (AMD EPYC), summing to 32 s.", "Our DFT code, r²SCAN+rVV10 relaxation, 2 runs (12 atoms): 25 s (144 k-points, 8 steps) and 28 s (288 k-points, 5 steps) on 16 vCPUs (AMD EPYC).", "Our DFT code, r²SCAN+rVV10 single point with band energies (12 atoms, 150 k-points, bands at 221 k-points): 20 s on 16 vCPUs (AMD EPYC).", "Our DFT code, r²SCAN+rVV10 single point with density of states (12 atoms, 75 k-points, 600-point k-mesh for the density of states): 18 s on 16 vCPUs (AMD EPYC).", "Our DFT code, r²SCAN+rVV10+SOC single point with density of states (12 atoms, 75 k-points, 600-point k-mesh for the density of states): 69 s on 16 vCPUs (AMD EPYC).", "Together these used 54 vCPU-minutes."]}}